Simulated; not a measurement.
{"formula": "Y4Mg3Ni2", "space_group": "P2/m", "property": "orbital make-up of the electronic states", "method": {"name": "r²SCAN, with Löwdin's projections of the states", "program": "our DFT code", "known_error": "In our tests on 61 crystals, our DFT code and VASP agreed within 0.05 eV on a centre and 1 point on a share nine times in ten, but another choice of orbitals often changes a share by 10 to 60% of itself, and typically moves a centre by 0.1 eV, or by 0.3 for an early metal's d and 0.7 for a metal's p."}, "notes": ["Our DFT code projects the states on free atoms' orbitals, made orthogonal by Löwdin's method, and our own script averages over energy, so counts and shares are approximate.", "A shell's centre is the mean energy of the middle 80% of its filled states, over all its element's atoms, and its marks are the means around their 10% and 90% points. Its count includes its share of the bonds, so a formally empty shell has one too.", "Energies are from the Fermi level, and states are counted down to −12 eV, or −17 for Y 4d. A shell may have gaps between its marks, so its centre is a mean and needn't be a level. Weight in a distant band can pull a mark far out, and the centre too.", "Densities of states are of both spins, and are converged to about 5%, except beside narrow peaks and in dips. Those at the Fermi level are averaged over about 0.1 eV, so beside a steep edge they take in its tail.", "The rest of the states lies in shells that aren't named, such as most elements' outer s, or in no orbital, as between the atoms. Most metals' empty p shells aren't projected on, so their neighbours' counts and shares take in part of that weight.", "The d shell of Y is wide enough to take in part of the neighbours' states, so its weight in the filled states and at the Fermi level can be too high."], "structure": {"cell": {"a": 7.494, "b": 3.622, "c": 8.4, "beta": 108.3}, "sites": [["Y", "2m", 0.0907, 0, 0.7228], ["Y", "2m", 0.3934, 0, 0.1735], ["Mg", "1b", 0, 0.5, 0], ["Mg", "2n", 0.2954, 0.5, 0.5011], ["Ni", "2n", 0.3452, 0.5, 0.8928]], "relaxed_in": "r²SCAN", "starting_structure": "a calculated one, made by putting other elements into a structure from the Materials Project or the Crystallography Open Database and relaxing it with the learned potential PET-OMat"}, "values": {"filled_shells": {"Y 4d": {"electrons_per_atom": 2.4, "centre_eV": -1.57, "lower_mark_eV": -3.3, "upper_mark_eV": -0.2}, "Ni 3d": {"electrons_per_atom": 8.9, "centre_eV": -1.99, "lower_mark_eV": -2.7, "upper_mark_eV": -1.2}}, "states_at_the_fermi_level_per_eV_per_atom": 0.7, "mean_states_per_eV_per_atom_in_ranges_from_the_fermi_level": {"−1.5 to 0 eV": 0.8, "−0.3 to 0 eV": 0.74, "0 to 0.3 eV": 0.92, "0 to 1.5 eV": 0.73}, "shares_at_the_fermi_level_percent": {"Y 4d": 61, "Ni 3d": 8, "the rest": 31}, "states_at_the_fermi_level_per_eV_per_atom_of_its_element": {"Y 4d": 0.96, "Ni 3d": 0.26}}, "ground_state": {"method": "r²SCAN", "program": "our DFT code", "energy_above_hull_meV_per_atom": 0, "magnetic_order": "none"}, "notes_on_the_results": {"notes": ["Within 1.5 eV of the Fermi level the density of states, per eV and atom and averaged over about 0.1 eV, is highest (1.64) at the lower end of that range. Within 1.5 eV of the Fermi level it is lowest (0.53) at −1.10 eV."]}, "run_times": {"this_property": ["Our DFT code, r²SCAN single point with density of states (9 atoms, 250 k-points, 1,458-point k-mesh for the density of states): 33 s on 16 vCPUs (AMD EPYC)."]}}